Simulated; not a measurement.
{"formula": "GeSiO4", "space_group": "P3_121", "property": "Raman spectrum", "method": {"name": "harmonic modes at Γ, from force constants, Born charges and Raman tensors by perturbation theory in r²SCAN, with Placzek's formula for a powder's areas at 532 nm and 300 K, off resonance", "program": "The DFT code, with our own scripts for the modes, their symmetries and their areas", "known_error": "In our tests on 40 insulators, half of 110 measured Raman lines were met within 1.4%, and nine in ten within 7%; the line of largest area was the one that is measured strongest in 8 of 10 crystals (whose spectra we took from memory), and no efficiency was set against a measured one."}, "notes": ["Strongest means of largest area. Widths aren't calculated, and a narrow line may stand taller.", "Only a few kinds of bond are examined in naming a mode's motion, so it may also stretch others.", "The remaining notes are on the crystal's structure and ground state.", "The gap in r²SCAN is typically 20 to 30% too narrow, by our tests."], "values": {"lines_allowed_by_symmetry": 25, "strongest_line_cm-1": 447, "strongest_line_percent_of_area": 56, "strongest_line_efficiency_1e-9_per_cm_per_sr": 120, "total_efficiency_1e-9_per_cm_per_sr": 210, "lines": [{"frequency_cm-1": 116, "symmetry": "E", "area_percent_of_strongest": "<1", "kinetic_energy_and_motion": "Ge 50%, O 39%"}, {"frequency_cm-1": 128, "symmetry": "E", "area_percent_of_strongest": 14, "kinetic_energy_and_motion": "O 93%"}, {"frequency_cm-1": 152, "symmetry": "E", "area_percent_of_strongest": "<1", "kinetic_energy_and_motion": "O 58%, Ge 31%"}, {"frequency_cm-1": 170, "symmetry": "A1", "area_percent_of_strongest": 2, "kinetic_energy_and_motion": "O 57%, Ge 39%"}, {"frequency_cm-1": 205, "symmetry": "A1", "area_percent_of_strongest": 20, "kinetic_energy_and_motion": "O 40%, Ge 33%, Si 26%"}, {"frequency_cm-1": 223, "symmetry": "E", "area_percent_of_strongest": 2, "kinetic_energy_and_motion": "O 84%"}, {"frequency_cm-1": 247, "symmetry": "E", "area_percent_of_strongest": 1, "kinetic_energy_and_motion": "O 73%, Ge 26%"}, {"frequency_cm-1": 279, "symmetry": "A1", "area_percent_of_strongest": 11, "kinetic_energy_and_motion": "O 92%"}, {"frequency_cm-1": 285, "symmetry": "E", "area_percent_of_strongest": 1, "kinetic_energy_and_motion": "O 60%, Ge 34%"}, {"frequency_cm-1": 377, "symmetry": "A1", "area_percent_of_strongest": 5, "kinetic_energy_and_motion": "O 89%"}, {"frequency_cm-1": 378, "symmetry": "E", "area_percent_of_strongest": "<1", "kinetic_energy_and_motion": "O 71%, Ge 20%"}, {"frequency_cm-1": 388, "symmetry": "E", "area_percent_of_strongest": 3, "kinetic_energy_and_motion": "O 79%, Si 20%"}, {"frequency_cm-1": 418, "symmetry": "E", "area_percent_of_strongest": "<1", "kinetic_energy_and_motion": "O 79%, Si 16%"}, {"frequency_cm-1": 447, "symmetry": "A1", "area_percent_of_strongest": 100, "kinetic_energy_and_motion": "O 97%"}, {"frequency_cm-1": 476, "symmetry": "E", "area_percent_of_strongest": 2, "kinetic_energy_and_motion": "O 66%, Ge 27%"}, {"frequency_cm-1": 607, "symmetry": "E", "area_percent_of_strongest": 3, "kinetic_energy_and_motion": "Si 45%, O 43%"}, {"frequency_cm-1": 665, "symmetry": "A1", "area_percent_of_strongest": 1, "kinetic_energy_and_motion": "O 47%, Si 37%, Ge 16%"}, {"frequency_cm-1": 667, "symmetry": "E", "area_percent_of_strongest": "<1", "kinetic_energy_and_motion": "O 53%, Si 32%, Ge 15%"}, {"frequency_cm-1": 678, "symmetry": "E", "area_percent_of_strongest": 5, "kinetic_energy_and_motion": "O 48%, Si 36%, Ge 16%"}, {"frequency_cm-1": 976, "symmetry": "E", "area_percent_of_strongest": "<1", "kinetic_energy_and_motion": "O 75%, Si 24%; stretches Si–O"}, {"frequency_cm-1": 989, "symmetry": "E", "area_percent_of_strongest": "<1", "kinetic_energy_and_motion": "O 76%, Si 22%; stretches Si–O and Ge–O"}, {"frequency_cm-1": 993, "symmetry": "A1", "area_percent_of_strongest": "<1", "kinetic_energy_and_motion": "O 78%, Si 21%; stretches Si–O and Ge–O"}, {"frequency_cm-1": 1032, "symmetry": "A1", "area_percent_of_strongest": 3, "kinetic_energy_and_motion": "O 100%; stretches Ge–O and Si–O"}, {"frequency_cm-1": 1036, "symmetry": "E", "area_percent_of_strongest": 1, "kinetic_energy_and_motion": "O 95%; stretches Ge–O and Si–O"}, {"frequency_cm-1": 1121, "symmetry": "E", "area_percent_of_strongest": "<1", "kinetic_energy_and_motion": "O 71%, Si 28%; stretches Si–O"}], "optical_modes_by_where_symmetry_allows_them": {"Raman": "8A1", "infrared": "9A2", "Raman and infrared": "17E"}, "mean_electronic_permittivity": 2.63}, "structure": {"cell": {"a": 4.95, "c": 11.063}, "sites": [["Ge", "3a", 0.4577, 0, "1/3"], ["Si", "3b", 0.4588, 0, "5/6"], ["O", "6c", 0.1063, 0.7015, 0.2791], ["O", "6c", 0.1254, 0.7195, 0.7867]], "relaxed_in": "r²SCAN", "starting_structure": "an ordered model of a disordered alloy, made by putting other elements into a structure from the Materials Project or the Crystallography Open Database and relaxing it with the learned potential PET-OMat"}, "ground_state": {"method": "r²SCAN", "program": "dft", "energy_above_hull_meV_per_atom": 41, "magnetic_order": "none"}, "notes_on_the_results": {"notes": ["In the vibration at 447 cm⁻¹, with the largest move of an atom taken as 0.1 Å, the first-order changes of length include +0.03 Å for Si–O (1.62 Å long) and +0.03 to +0.04 Å for Ge–O (1.73 to 1.74 Å long).", "Polar modes are given at their transverse frequencies, with only the Raman area that is scattered within about 15 cm⁻¹ of those. Their longitudinal and oblique waves scatter at other frequencies, up to 1127 cm⁻¹, and are left out of the lines, the total and the shares.", "A separate calculation of its harmonic spectrum, by frozen waves, found no imaginary mode at its own wavevectors."]}, "run_times": {"this_property": ["r²SCAN DFPT Γ-point phonons, permittivity and Born charges with their ground state (18 atoms, 50 k-points, further k-points of its own for the field's response): 34 s on 16 vCPUs (AMD EPYC).", "r²SCAN DFPT Raman tensors and χ⁽²⁾ with their ground state (18 atoms, 32 k-points, further k-points of its own for the field's response): 29 s on 16 vCPUs (AMD EPYC).", "Together these used 17 vCPU-minutes."]}}